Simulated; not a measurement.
{"formula": "La3FeGa5", "space_group": "P-62m", "property": "electric field gradients and quadrupole couplings", "method": {"name": "r²SCAN", "program": "dft", "known_error": "These runs use the DFT code's usual PAW data, as the ground state did."}, "notes": ["The gradients are for atoms at rest. Vzz is the tensor's principal value of largest size. A coupling is the size of eQVzz/h, for the isotope's tabulated quadrupole moment Q (Stone, IAEA, INDC(NDS)-0833, 2021). A site's number counts its element's sites in the structure's order.", "The remaining notes are on the crystal's structure and ground state.", "r²SCAN puts the magnetic metals Cr, Fe and Co too low in energy beside many of their compounds, so one that has been made can seem unstable, most of all where that element is among its competing phases.", "r²SCAN can give a metal moments that are too large, or that the real one lacks, and can choose the wrong order."], "caution": "Some of these results are doubtful; see the notes after them.", "values": {"sites": {"La": {"Vzz_1e21_V_per_m2": 9.58, "asymmetry": 0.83, "isotope": "139La", "quadrupole_coupling_size_MHz": 47.7, "highest_NQR_line_MHz": 9.47}, "Fe": {"Vzz_1e21_V_per_m2": 3.27, "asymmetry": 0.9}, "Ga1": {"Vzz_1e21_V_per_m2": -9.58, "asymmetry": 0.01, "Vzz_axis": "along c", "isotope": "69Ga", "quadrupole_coupling_size_MHz": 39.6, "highest_NQR_line_MHz": 19.8}, "Ga2": {"Vzz_1e21_V_per_m2": -6.01, "asymmetry": 0.16, "Vzz_axis": "along c", "isotope": "69Ga", "quadrupole_coupling_size_MHz": 24.8, "highest_NQR_line_MHz": 12.5}}}, "structure": {"cell": {"a": 7.293, "c": 4.397}, "sites": [["La", "3f", 0.4069, 0, 0], ["Fe", "1a", 0, 0, 0], ["Ga", "2d", "1/3", "2/3", 0.5], ["Ga", "3g", 0.768, 0, 0.5]], "relaxed_in": "r²SCAN", "starting_structure": "a guess, made by putting other elements into a known structure and scaling its cell"}, "ground_state": {"method": "r²SCAN", "program": "dft", "energy_above_hull_meV_per_atom": 183, "magnetic_order": "antiferromagnetic"}, "notes_on_the_results": {"notes": ["At La and Fe, a coarser mesh of k-points may change the gradient by up to a quarter, or by 0.04 × 10²¹ V/m² where it is small.", "The gradients are those of the magnetic state, whose order, uneven filling of the orbitals or slight distortion can give a site a gradient or an asymmetry that the structure's symmetry forbids. Where it makes a site's atoms differ, the largest is given. Vzz runs from −6.01 to −5.65 at Ga2 and from −6.41 to +9.58 at La. An NQR line leaves out the hyperfine field of that order, which would split it.", "Where the asymmetry is near 1, Vzz's sign and axis say little.", "The remaining notes are on the crystal's structure and ground state.", "In its magnetic order, a distortion strains the crystal by up to 0.3% and shifts atoms by up to 0.05 Å, which is averaged out in the structure that is given."]}, "run_times": {"this_property": ["r²SCAN single point with electric field gradients (18 atoms, 576 k-points, spin-polarised): 7.1 min on 16 vCPUs (Intel Xeon).", "r²SCAN single point with electric field gradients on a coarser k-mesh as a check (18 atoms, 240 k-points, spin-polarised): 65 s on 16 vCPUs (Intel Xeon).", "Together these used 2.2 vCPU-hours."]}}